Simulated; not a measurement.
{"formula": "CsCl", "space_group": "Pm-3m", "property": "the elastic constants, and the bulk, shear and Young's moduli", "method": {"name": "small strains, starting from the crystal as relaxed in vdW-DF3-opt2", "program": "VASP 6.6.1", "run_in": "vdW-DF3-opt2", "as_run": ["VASP strained the relaxed crystal, in vdW-DF3-opt2."], "in_general": "The cell is strained slightly along each independent direction, its atoms are relaxed, and the elastic constants are read from the stresses, in the ground state's own method and magnetic order. The moduli are Hill's means for a dense polycrystal at 0 K. They say how a perfect crystal gives at first, and nothing of when it yields or breaks. Our DFT code, VASP or ABINIT gives the forces and stresses, and our own scripts fit the constants to them. Outside our DFT code they also relax the atoms, and they correct VASP's stress for its cutoff."}, "notes": ["VASP strained the relaxed crystal, in vdW-DF3-opt2."], "structure": {"cell": {"a": 4.075}, "sites": [["Cs", "1a", 0, 0, 0], ["Cl", "1b", 0.5, 0.5, 0.5]], "relaxed_in": "vdW-DF3-opt2", "starting_structure": "a measured one from the Crystallography Open Database"}, "values": {"bulk_modulus_in_GPa": 20, "shear_modulus_in_GPa": 12, "Young's_modulus_in_GPa": 31}, "notes_on_the_results": {"notes": ["Elastic constants in GPa (atoms relaxed under strains of about 1%): C₁₁ = 39.4, C₁₂ = 10.9, C₄₄ = 11.2.", "A polycrystal, by Hill's mean: bulk modulus 20.4 GPa, shear modulus 12.4 GPa, Young's modulus 30.9 GPa, Poisson's ratio 0.25."]}, "run_times": {"this_calculation": ["The learned potential PET-OMat, finite-difference Hessian to precondition DFT's relaxation, 2 runs (2 atoms): 1 s each on 4 vCPUs (AMD EPYC).", "VASP, vdW-DF3-opt2 relaxation in a fixed cell for the elastic constants, 2 runs (2 atoms, 256 k-points, 1 step): 15 to 29 s each on 16 vCPUs (AMD EPYC).", "Together these used 12 vCPU-minutes."]}}